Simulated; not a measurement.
{"material": "amorphous SiO₂/largely crystalline HfO₂ with an oxide layer of 50% La and 50% Sr", "family": "dipole layers between amorphous silica and largely crystalline hafnia", "design": {"dopant": "La", "codopant": "Sr", "share": 50}, "added_cations_1e14_per_cm2": {"La": 3.63, "Sr": 3.63}, "method": "Learned potentials made this structure. NEP89 quenched the two films, and PET-MAD relaxed them, and then, with every mass set to 25 u, melted the middle of the stack at 5000 K, held it at 3200 K for 4.5 ps, cooled it to 1400 K in 9 ps and then to 100 K, and relaxed it. r²SCAN at 500 eV (PAW, Γ point, dipole correction) then relaxed it for up to 12 steps, towards 0.12 eV/Å. Atoms tagged 0 stayed where the potentials put them, and those tagged 2 moved as one body. The undoped stacks' and crystalline oxides' values were calculated beforehand in the DFT code, with the same PAW files. A threshold shift is the vacuum step of a blank, which is the same stack with a layer of HfO₂, less this stack's.", "check_against_measurements": "This method missed its check: for six elements, differences between mean shifts were 0.32 V off, where 0.25 was allowed and predicting no change gives 0.44. That supports a large change's direction, and not its size. The other quantities are unchecked. Measured with Sr alone, in other stacks: the most negative of five caps of unknown dose (Kirsch et al., Applied Physics Letters, 2008), whose shifts were 0.25 to 0.6 V in size (Sivasubramani et al., VLSI Symposium 2007).", "limits": "There is no silicon channel, gate metal or fixed charge, and the layer was put at the interface by hand. The potentials have no explicit long-range electrostatics. PET-MAD's energies favour large dipoles more than r²SCAN's do, so it probably exaggerates differences between layers. The slab's free faces can set its gap. The melt's height is fixed by an assumed volume for each oxide, which the added thickness mostly repeats.", "note": "This is one small glass. Its step scatters from glass to glass by 0.6 to 1.2 V, depending on the layer, so only the mean of many is a prediction. A state's shares are as the DFT code divides it among the atoms, and another division would give other shares.", "zero_of_the_shifts": "The blank only adds HfO₂ to HfO₂, which should shift nothing, yet its vacuum step lies 0.26 ± 0.05 V from that of the stack with no layer, for an unknown cause. So the zero of these shifts is unsure by about that much, and those from the blank were mostly more negative than the measured ones.", "threshold_shift_of_all_cells_V": {"mean": -0.976, "standard_error": 0.083, "cells": 127, "mean_from_the_stack_with_no_layer": -0.716}, "r2SCAN": {"vacuum_step_hafnia_less_silica_eV": -1.481, "slab_gap_eV": 3.781, "highest_filled_state_shares": {"O": 0.95, "Si": 0.03, "Hf": 0.0, "Sr": 0.01, "La": 0.01}, "lowest_empty_state_shares": {"O": 0.38, "Si": 0.0, "Hf": 0.62, "Sr": 0.0, "La": 0.0}, "threshold_shift_V": 0.142, "largest_force_left_eV_per_angstrom": 0.073, "dopants": {"La": {"effective_coordination_number": 5.48, "oxygen_bond_angstrom": 2.449, "share_of_its_oxygens_on_Si": 0.36, "share_of_its_oxygens_on_Hf": 0.64}, "Sr": {"effective_coordination_number": 4.25, "oxygen_bond_angstrom": 2.471, "share_of_its_oxygens_on_Si": 0.82, "share_of_its_oxygens_on_Hf": 0.18}}, "Si_O_Si_bridges": 41, "oxygens_on_one_Si": 14, "O_O_bonds": 0}, "structure_from_the_learned_potentials": {"cell_angstrom": [10.5, 10.5, 30.0], "elements": "O Si O O O O Si O O O Si O O O Si O O Si O Si O Si O O O Si O Si Si O Si Si O O O O Si O O O O O Si O O O O O Si Si Si Si O O O O O O O O Si O O Si Si Si O O Si O Si O Hf O O O Hf Hf Hf O O O Hf Hf O O O Hf Hf O O Hf O O O O Hf O O Hf Hf Hf O O O O O O Hf O Hf O O O O O Hf O Hf Hf O Hf O Hf O O O O O O Hf O Hf O O O O O Hf Hf O O O O Sr La La O O Sr O O O Sr O O La O O La O Sr", "tags": "101011110110010110111010100010111101110000100001001010100100000101101100222222211122122112121111122112221122211121212121212121212211221212111211111111111111111111", "positions_angstrom": [[1.529, 10.284, 14.994], [9.276, 6.598, 9.067], [1.324, 9.944, 10.517], [2.996, 5.014, 5.35], [6.993, 3.682, 11.646], [5.45, 7.737, 15.935], [8.509, 3.771, 12.209], [10.33, 7.292, 12.365], [1.563, 6.036, 7.081], [8.674, 6.313, 10.543], [10.321, 0.081, 10.742], [9.256, 2.443, 7.635], [2.486, 1.594, 9.075], [6.337, 9.535, 10.205], [8.118, 1.306, 7.524], [9.018, 9.948, 10.075], [2.862, 2.398, 13.686], [5.619, 5.34, 8.621], [3.224, 0.917, 11.469], [2.692, 0.31, 10.058], [8.846, 2.462, 13.199], [3.418, 9.474, 7.604], [3.017, 8.556, 16.316], [8.483, 7.932, 8.549], [10.056, 0.231, 12.377], [4.455, 5.193, 6.053], [5.246, 6.572, 5.691], [1.819, 4.564, 6.418], [7.945, 0.078, 15.696], [4.248, 5.209, 7.711], [1.505, 9.088, 16.041], [0.436, 3.045, 10.419], [8.836, 1.391, 16.028], [9.654, 3.761, 11.075], [0.328, 7.123, 9.014], [5.405, 5.526, 12.752], [3.933, 7.558, 15.337], [1.722, 3.14, 11.389], [0.644, 3.569, 8.922], [4.739, 2.2, 7.767], [10.146, 8.079, 6.64], [4.772, 8.794, 7.029], [8.906, 6.682, 12.156], [6.522, 4.073, 8.102], [7.016, 1.912, 6.49], [3.622, 9.763, 9.207], [6.17, 6.789, 8.149], [7.565, 0.924, 11.574], [5.922, 2.996, 7.011], [5.887, 7.631, 6.776], [7.459, 0.113, 10.129], [8.675, 8.676, 7.123], [3.499, 6.0, 15.636], [8.685, 10.321, 7.172], [10.456, 1.544, 10.162], [0.257, 4.085, 6.315], [2.465, 3.141, 6.939], [8.711, 5.175, 12.988], [2.119, 8.528, 7.458], [7.323, 1.287, 8.939], [10.026, 3.853, 7.768], [3.101, 0.407, 6.871], [5.366, 3.873, 5.751], [5.536, 4.433, 11.621], [0.922, 7.451, 7.52], [8.568, 0.864, 12.813], [4.394, 3.274, 11.663], [9.201, 5.213, 8.169], [3.045, 2.468, 12.104], [5.385, 5.314, 10.21], [3.167, 1.871, 7.619], [7.318, 8.254, 6.286], [9.697, 2.462, 23.12], [8.342, 9.466, 24.581], [3.091, 5.962, 24.59], [8.342, 5.962, 24.582], [9.71, 5.961, 23.113], [7.04, 4.209, 24.219], [9.709, 9.463, 23.112], [9.428, 5.961, 20.982], [6.71, 2.54, 20.787], [4.263, 9.448, 21.071], [1.795, 7.712, 24.22], [7.047, 7.712, 24.212], [4.313, 5.965, 21.024], [8.283, 0.726, 22.63], [5.892, 2.464, 24.648], [0.043, 2.464, 18.925], [8.095, 7.768, 20.409], [3.033, 4.204, 22.639], [1.349, 3.959, 19.493], [1.787, 0.714, 24.227], [6.615, 4.228, 18.741], [4.279, 0.611, 18.917], [6.926, 5.968, 20.797], [7.061, 9.513, 20.158], [9.67, 7.499, 16.753], [0.639, 2.462, 24.65], [5.562, 4.21, 22.835], [5.206, 2.483, 18.851], [2.956, 4.427, 20.575], [4.457, 5.962, 23.118], [0.314, 4.21, 22.837], [5.902, 5.967, 24.64], [0.703, 9.321, 17.439], [9.376, 2.506, 20.889], [3.046, 7.714, 22.636], [5.561, 0.716, 22.836], [4.445, 2.464, 23.127], [4.333, 7.545, 18.897], [3.097, 0.521, 20.451], [7.028, 7.333, 18.657], [5.903, 9.461, 24.642], [0.643, 6.107, 17.501], [5.572, 7.714, 22.824], [6.827, 1.349, 18.569], [7.04, 0.715, 24.219], [3.852, 2.518, 20.738], [4.457, 9.464, 23.12], [0.154, 9.725, 19.325], [3.083, 2.465, 24.608], [3.226, 7.768, 20.512], [8.284, 4.203, 22.631], [7.93, 4.133, 20.548], [0.65, 5.966, 24.644], [1.337, 1.07, 19.592], [3.091, 9.465, 24.592], [4.31, 2.772, 17.104], [0.313, 0.716, 22.836], [3.032, 0.726, 22.641], [5.647, 5.996, 19.259], [9.69, 7.737, 18.973], [1.789, 4.209, 24.226], [8.334, 2.464, 24.599], [1.821, 6.25, 20.409], [0.324, 7.713, 22.827], [8.408, 9.15, 16.398], [8.297, 7.714, 22.626], [7.841, 0.874, 20.344], [0.164, 5.77, 19.374], [9.362, 0.75, 18.926], [0.649, 9.46, 24.643], [4.034, 4.59, 18.914], [9.511, 9.408, 20.977], [1.488, 8.652, 13.049], [5.838, 9.347, 17.85], [6.714, 6.161, 14.629], [3.808, 7.977, 13.773], [8.056, 10.485, 14.033], [5.542, 7.875, 11.643], [8.571, 6.005, 16.165], [7.612, 7.448, 12.752], [6.363, 0.268, 15.997], [5.049, 2.073, 14.951], [0.56, 2.911, 17.06], [6.625, 3.915, 15.257], [8.125, 3.58, 16.748], [9.286, 4.216, 18.944], [1.889, 9.217, 20.181], [2.587, 4.503, 16.977], [0.562, 7.908, 15.362], [0.551, 1.832, 14.834]]}, "structure_after_r2SCAN": {"cell_angstrom": [10.5, 10.5, 30.0], "elements": "O Si O O O O Si O O O Si O O O Si O O Si O Si O Si O O O Si O Si Si O Si Si O O O O Si O O O O O Si O O O O O Si Si Si Si O O O O O O O O Si O O Si Si Si O O Si O Si O Hf O O O Hf Hf Hf O O O Hf Hf O O O Hf Hf O O Hf O O O O Hf O O Hf Hf Hf O O O O O O Hf O Hf O O O O O Hf O Hf Hf O Hf O Hf O O O O O O Hf O Hf O O O O O Hf Hf O O O O Sr La La O O Sr O O O Sr O O La O O La O Sr", "tags": "101011110110010110111010100010111101110000100001001010100100000101101100222222211122122112121111122112221122211121212121212121212211221212111211111111111111111111", "positions_angstrom": [[1.688, 10.564, 14.868], [9.276, 6.598, 9.067], [1.339, 9.979, 10.494], [2.996, 5.014, 5.35], [7.144, 3.773, 11.566], [5.611, 8.178, 15.861], [8.633, 3.899, 12.19], [10.361, 7.413, 12.311], [1.563, 6.036, 7.081], [8.673, 6.348, 10.546], [10.35, 0.127, 10.745], [9.256, 2.443, 7.635], [2.486, 1.594, 9.075], [6.381, 9.558, 10.208], [8.118, 1.306, 7.524], [9.064, 10.018, 10.028], [2.995, 2.553, 13.639], [5.619, 5.34, 8.621], [3.262, 0.944, 11.458], [2.714, 0.325, 10.059], [8.965, 2.555, 13.122], [3.418, 9.474, 7.604], [3.084, 8.788, 16.232], [8.483, 7.932, 8.549], [10.092, 0.224, 12.375], [4.455, 5.193, 6.053], [5.246, 6.572, 5.691], [1.819, 4.564, 6.418], [8.096, 0.423, 15.687], [4.248, 5.209, 7.711], [1.609, 9.424, 15.969], [0.535, 3.123, 10.446], [9.063, 1.691, 15.928], [9.843, 3.952, 11.127], [0.328, 7.123, 9.014], [5.486, 5.506, 12.765], [4.107, 7.89, 15.282], [1.889, 3.225, 11.317], [0.644, 3.569, 8.922], [4.739, 2.2, 7.767], [10.146, 8.079, 6.64], [4.772, 8.794, 7.029], [8.938, 6.785, 12.136], [6.522, 4.073, 8.102], [7.016, 1.912, 6.49], [3.622, 9.763, 9.207], [6.17, 6.789, 8.149], [7.62, 0.963, 11.575], [5.922, 2.996, 7.011], [5.887, 7.631, 6.776], [7.495, 0.142, 10.14], [8.675, 8.676, 7.123], [3.842, 6.29, 15.596], [8.685, 10.321, 7.172], [10.483, 1.635, 10.291], [0.257, 4.085, 6.315], [2.465, 3.141, 6.939], [8.77, 5.295, 13.0], [2.119, 8.528, 7.458], [7.323, 1.287, 8.939], [10.026, 3.853, 7.768], [3.101, 0.407, 6.871], [5.366, 3.873, 5.751], [5.653, 4.452, 11.601], [0.922, 7.451, 7.52], [8.653, 0.954, 12.793], [4.576, 3.229, 11.616], [9.201, 5.213, 8.169], [3.176, 2.516, 12.06], [5.407, 5.337, 10.209], [3.167, 1.871, 7.619], [7.318, 8.254, 6.286], [9.909, 2.973, 23.079], [8.554, 9.977, 24.54], [3.303, 6.472, 24.549], [8.554, 6.472, 24.541], [9.922, 6.472, 23.072], [7.252, 4.72, 24.178], [9.922, 9.974, 23.07], [9.646, 6.467, 20.952], [6.935, 3.029, 20.79], [4.482, 9.939, 21.036], [2.007, 8.222, 24.179], [7.259, 8.223, 24.17], [4.539, 6.465, 20.982], [8.495, 1.237, 22.589], [6.104, 2.975, 24.607], [0.276, 2.944, 18.933], [8.324, 8.273, 20.378], [3.246, 4.715, 22.598], [1.581, 4.444, 19.455], [1.999, 1.225, 24.186], [6.819, 4.72, 18.739], [4.55, 1.095, 18.903], [7.142, 6.47, 20.777], [7.292, 10.024, 20.106], [9.731, 7.849, 16.759], [0.851, 2.973, 24.609], [5.774, 4.72, 22.794], [5.394, 2.989, 18.808], [3.185, 4.932, 20.531], [4.669, 6.473, 23.077], [0.526, 4.72, 22.796], [6.114, 6.478, 24.599], [0.904, 9.807, 17.377], [9.602, 2.997, 20.864], [3.258, 8.225, 22.595], [5.773, 1.227, 22.794], [4.657, 2.974, 23.086], [4.561, 8.035, 18.86], [3.331, 1.01, 20.409], [7.272, 7.802, 18.626], [6.115, 9.971, 24.6], [0.78, 6.531, 17.459], [5.784, 8.224, 22.783], [7.108, 1.972, 18.502], [7.252, 1.226, 24.178], [4.071, 3.017, 20.694], [4.669, 9.974, 23.078], [0.381, 10.211, 19.257], [3.295, 2.976, 24.567], [3.444, 8.27, 20.467], [8.496, 4.714, 22.59], [8.135, 4.629, 20.519], [0.862, 6.476, 24.603], [1.57, 1.546, 19.561], [3.303, 9.976, 24.551], [4.446, 3.204, 17.079], [0.525, 1.227, 22.795], [3.244, 1.236, 22.6], [5.874, 6.483, 19.234], [9.904, 8.204, 18.946], [2.001, 4.72, 24.185], [8.546, 2.975, 24.558], [2.052, 6.74, 20.346], [0.536, 8.224, 22.786], [8.493, 9.545, 16.499], [8.509, 8.225, 22.585], [8.07, 1.385, 20.293], [0.376, 6.248, 19.351], [9.591, 1.249, 18.877], [0.861, 9.97, 24.602], [4.257, 5.069, 18.871], [9.743, 9.907, 20.926], [1.528, 8.789, 13.032], [6.056, 9.76, 17.802], [6.766, 6.366, 14.638], [3.931, 8.207, 13.7], [8.142, 10.647, 14.06], [5.537, 7.906, 11.608], [8.65, 6.372, 16.156], [7.64, 7.554, 12.717], [6.535, 0.733, 16.008], [5.181, 2.446, 14.919], [0.726, 3.324, 17.037], [6.828, 4.158, 15.301], [8.318, 3.814, 16.79], [9.501, 4.691, 18.932], [2.125, 9.707, 20.095], [2.746, 4.906, 16.944], [0.577, 8.287, 15.341], [0.739, 2.137, 14.815]]}, "run_times": ["melt and quench of 2 cells with the learned potential PET-MAD, 64 runs (162 atoms): 2,197 to 5,242 s each on 4 vCPUs (AMD EPYC, Intel Xeon).", "r²SCAN relaxation, 128 runs (162 atoms): 117 to 1,333 s each on 16 vCPUs (AMD EPYC, Intel Xeon).", "HSE06 single point, 4 runs (162 atoms): 443 to 691 s each on 16 vCPUs (AMD EPYC)."]}